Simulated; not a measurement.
{"formula": "TaRuIrPt", "space_group": "Pmmm", "property": "electric field gradients and quadrupole couplings", "method": {"name": "r²SCAN", "program": "dft", "known_error": "These runs use's own PAW data, which differ from the ground state's."}, "notes": ["The gradients are for atoms at rest. Vzz is the tensor's principal value of largest size. A coupling is the size of eQVzz/h, for the isotope's tabulated quadrupole moment Q (Stone, IAEA, INDC(NDS)-0833, 2021).", "Spin–orbit coupling is left out, which can move the gradients at and beside Ta, Ir and Pt. In our tests it moved some heavy elements' by next to nothing, and Bi's in Bi₂Se₃ by over half.", "We haven't compared a gradient at Pt with measurement, so the known error doesn't cover it."], "caution": "Some of these results are doubtful; see the notes after them.", "structure": {"cell": {"a": 3.826, "b": 3.909, "c": 3.974}, "sites": [["Ta", "1a", 0, 0, 0], ["Ru", "1f", 0.5, 0.5, 0], ["Ir", "1d", 0.5, 0, 0.5], ["Pt", "1g", 0, 0.5, 0.5]], "relaxed_in": "r²SCAN", "starting_structure": "a calculated one from the Alexandria database"}, "values": {"sites": {"Ta": {"Vzz_1e21_V_per_m2": -2.47, "asymmetry": 0.74, "isotope": "181Ta", "quadrupole_coupling_size_MHz": 189, "highest_NQR_line_MHz": 38.2}, "Ru": {"Vzz_1e21_V_per_m2": -2.37, "asymmetry": 0.91, "isotope": "101Ru", "quadrupole_coupling_size_MHz": 26.3, "highest_NQR_line_MHz": 7.07}, "Ir": {"Vzz_1e21_V_per_m2": 6.17, "asymmetry": 0.39, "Vzz_axis": "along a", "isotope": "191Ir", "quadrupole_coupling_size_MHz": 122, "highest_NQR_line_MHz": 62.4}, "Pt": {"Vzz_1e21_V_per_m2": 2.52, "asymmetry": 0.41}}}, "ground_state": {"method": "r²SCAN", "program": "dft", "energy_above_hull_meV_per_atom": 1, "magnetic_order": "none"}, "notes_on_the_results": {"notes": ["By Löwdin's projections in the DFT code, Ir's d orbitals hold 7.91 electrons, and dxy + dx²−y² − (dxz + dyz)/2 − dz² is −0.01, with z along the axis of Vzz. These counts move charge from anions to cations, so they compare only between sites with like neighbours, and to about 0.03 electron. A positive imbalance makes Vzz more positive, but uneven p orbitals, which aren't counted, often outweigh it.", "The gradient at Pt is what is left of large parts that cancel.", "The gradient at Ir is less sure than the known error says.", "At Ta, Ru and Pt, a coarser mesh of k-points may change the gradient by up to a quarter, or by 0.04 × 10²¹ V/m² where it is small.", "Where the asymmetry is near 1, Vzz's sign and axis say little."]}, "run_times": {"this_property": ["r²SCAN single point with electric field gradients (4 atoms, 16,758 k-points): 5.9 min on 4 vCPUs (Intel Xeon).", "r²SCAN single point with electric field gradients on a coarser k-mesh as a check (4 atoms, 6,656 k-points): 37 s on 4 vCPUs (AMD EPYC).", "r²SCAN single point (4 atoms, 3,456 k-points): 38 s on 4 vCPUs (AMD EPYC).", "Together these used 29 vCPU-minutes."]}}